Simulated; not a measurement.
{"formula": "Sr4AsSe2I", "space_group": "P2/m", "property": "relaxed structure and formation energy", "method": {"name": "r²SCAN+rVV10", "program": "dft"}, "notes": ["A learned potential took the relaxation's first steps, and DFT finished it. No distortion of lower symmetry was looked for, except any that an order of spins or orbitals brings, so the crystal may be unstable against one.", "The values with spin–orbit coupling rest on a further run, with no atom moved. All the others leave it out.", "The hull is built from a list of measured and predicted phases of these elements, in the same method. Most of those were relaxed by a learned potential and then loosely by DFT, which in a few left the potential's cell as it was.", "A label such as Sr1 counts that element's sites, in the structure's order.", "Our list of phases has no other structure of this formula, so none was compared."], "caution": "Some of these results are doubtful; see the notes after them.", "structure": {"cell": {"a": 7.771, "b": 4.512, "c": 7.828, "beta": 108.79}, "sites": [["Sr", "2m", 0.2668, 0, 0.7786], ["Sr", "2n", 0.2501, 0.5, 0.2315], ["As", "1a", 0, 0, 0], ["Se", "1e", 0.5, 0.5, 0], ["Se", "1g", 0.5, 0, 0.5], ["I", "1f", 0, 0.5, 0.5]], "relaxed_in": "r²SCAN+rVV10", "before_relaxation": {"source": "a calculated one from the Alexandria database", "space_group": "P2/m", "cell": {"a": 7.841, "b": 4.553, "c": 7.908, "beta": 108.7}, "sites": [["Sr", "2m", 0.267, 0, 0.7797], ["Sr", "2n", 0.2499, 0.5, 0.2311], ["As", "1a", 0, 0, 0], ["Se", "1e", 0.5, 0.5, 0], ["Se", "1g", 0.5, 0, 0.5], ["I", "1f", 0, 0.5, 0.5]]}}, "values": {"formation_energy_eV_per_atom": -1.988, "energy_above_hull_meV_per_atom": 59, "cohesive_energy_eV_per_atom": 4.2, "band_gap_eV": 0.83, "gap_is_direct": true, "least_direct_gap_eV": 0.83, "density_g_per_cm3": 4.54, "volume_Å3_per_atom": 32.48, "magnetic_order": "none", "formation_energy_with_spin_orbit_eV_per_atom": -1.984, "band_gap_with_spin_orbit_eV": 0.8, "least_direct_gap_with_spin_orbit_eV": 0.8, "dimensions_of_bonding": 3, "is_polar": false, "nearest_neighbours_Å": {"Sr–Se": 3.05, "Sr–As": 3.1, "Sr–I": 3.29}, "neighbours": {"Sr1": "3 Se (2 at 3.06 and 1 at 3.25 Å), 1 As at 3.10 Å and 2 I at 3.35 Å [SrSe₃AsI₂ octahedron, angles 85 to 95°]", "Sr2": "3 Se (1 at 3.05 and 2 at 3.26 Å), 2 As at 3.14 Å and 1 I at 3.29 Å [SrSe₃As₂I octahedron, angles 87 to 93°]", "As": "6 Sr (2 at 3.10 and 4 at 3.14 Å)", "Se1": "6 Sr (2 at 3.05 and 4 at 3.06 Å)", "Se2": "6 Sr (2 at 3.25 and 4 at 3.26 Å)", "I": "6 Sr (2 at 3.29 and 4 at 3.35 Å)"}, "lowest_mixture_of_other_formulas": [{"formula": "SrSe", "space_group": "Fm-3m", "share_of_atoms": 0.5, "formation_energy_eV_per_atom": -2.388, "structure_is_from": "the Materials Project"}, {"formula": "Sr2AsI", "space_group": "R-3m", "share_of_atoms": 0.5, "formation_energy_eV_per_atom": -1.707, "structure_is_by_analogy": true}], "energy_above_that_mixture_meV_per_atom": 59}, "notes_on_the_results": {"notes": ["Through its 1 As, 3 Se and 2 I, Sr1 shares edges with 12 Sr, and corners with 6 Sr (Sr–Se/As/I–Sr 180°). Through its 2 As, 3 Se and 1 I, Sr2 shares edges with 12 Sr, and corners with 6 Sr (Sr–Se/As/I–Sr 180°).", "The formation energy is relative to fcc Sr (ferromagnetic in r²SCAN+rVV10, unlike the real metal; the moments lower that metal by about 8 meV per Sr atom), grey As, trigonal Se and solid I₂.", "No moments survive from a start with parallel spins.", "The band gap is direct, at Γ.", "At its size, the gap in r²SCAN+rVV10 is typically 20 to 40% too narrow, by our tests, and can be under half the real one."], "on_the_method": {"known_error": "On compounds with a large volume per atom in our tests, it missed measured formation enthalpies by 0.06 eV per atom and volumes by 1.7% on average. Its competing phases and elements may have used any of our builds. Put on one zero, their energies agreed within 0.13 meV per atom in nine of ten, but about one magnetic run in fifty ended in another state."}}, "run_times": {"relaxation_and_ground_state": ["The learned potential PET-MAD, first guess at the structure, which DFT may not use (8 atoms): 16 s on 4 vCPUs (Intel Xeon).", "r²SCAN+rVV10 single point, 3 runs (8 atoms): from 17 s (54 k-points) to 24 s (144 k-points) on 4 vCPUs (Intel Xeon), summing to 60 s.", "r²SCAN+rVV10 relaxation (8 atoms, 80 k-points, 4 steps): 12 s on 16 vCPUs (Intel Xeon).", "r²SCAN+rVV10 single point with band energies (8 atoms, 96 k-points, bands at 162 k-points): 13 s on 16 vCPUs (Intel Xeon).", "r²SCAN+rVV10 single point with band energies (8 atoms, 96 k-points, bands at 5 k-points): 22 s on 4 vCPUs (Intel Xeon).", "r²SCAN+rVV10+SOC single point with band energies (8 atoms, 54 k-points, bands at 10 k-points): 25 s on 16 vCPUs (Intel Xeon).", "Together these used 20 vCPU-minutes."]}}